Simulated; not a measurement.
{"formula": "SrCu2O2", "space_group": "I4_1/amd", "property": "quasiparticle band gap", "method": {"name": "G₀W₀ from r²SCAN with the DFT code's correction for the incomplete basis, without phonons or spin–orbit coupling, but for the values that name the coupling", "program": "The DFT code, with the basis correction from", "known_error": "In our tests on 40 compounds of Cu, G₀W₀ from r²SCAN with the basis correction and the self-energy's diagonal alone missed 26 measured band gaps by 0.3 eV on average (by 14% in the median) and by 0.8 at worst, and was too wide in 6 and too narrow in 20. It lay from 0.19 eV below to 0.78 eV above the 14 measured optical gaps, which excitons can lower, and differed from them by 7% in the median. Spin–orbit coupling was included in those tests."}, "notes": ["For the gap with spin–orbit coupling, each band edge is moved as the coupling moves it in r²SCAN.", "Excitons absorb light below this gap: by some tens of meV in a covalent semiconductor, by up to several tenths of an eV in an oxide, and by 1 to 4 eV where molecular ions or separate groups, such as NO₂⁻ or VO₄³⁻, hold them.", "The remaining notes are on the crystal's structure and ground state.", "r²SCAN binds monovalent Cu in oxides too weakly against divalent Cu and the metal, by about 0.1 eV for each Cu atom in our test against measurement. So it makes Cu₂O unstable against CuO and Cu, though the real one is stable."], "values": {"band_gap_eV": 3.25, "gap_type": "direct", "valence_top_at": "Γ", "conduction_bottom_at": "Γ", "least_direct_gap_eV": 3.25, "numerical_error_eV": 0.32, "quasiparticle_weight_at_valence_top": 0.69, "quasiparticle_weight_at_conduction_bottom": 0.79, "gap_between_the_same_states_in_r²SCAN_eV": 2.12, "gap_between_the_same_states_with_bare_exchange_eV": 11.9, "band_gap_with_spin_orbit_eV": 3.22, "least_direct_gap_with_spin_orbit_eV": 3.22}, "measured": ["Measured: band gap 3.3 eV (298 K).", "Measured: band gap 3.3 eV (tetragonal, direct).", "Measured: band gap 3.3 eV.", "Measured: band gap 3.2 eV (p-type)."], "structure": {"origin_choice": 2, "cell": {"a": 5.459, "c": 9.795}, "sites": [["Sr", "4a", 0, 0.75, 0.125], ["Cu", "8d", 0, 0, 0.5], ["O", "8e", 0, 0.25, 0.1251]], "relaxed_in": "r²SCAN", "starting_structure": "a calculated one from the Materials Project"}, "ground_state": {"method": "r²SCAN", "program": "dft", "energy_above_hull_meV_per_atom": 29, "band_gap_eV": 2.12, "magnetic_order": "none"}, "notes_on_the_results": {"notes": ["On 32 k-points, with the screening and the empty bands cut off at 100 eV, G₀W₀'s gap is an unconverged 2.45 eV between the final edge states. Extrapolating the mesh, from 16 and 32 points, changes that by +0.01 eV. The DFT code's own correction for the incomplete basis, taken from two further runs on that finer mesh, one without it and one with it and with the program's own choice of bands and screening cutoff, changes it by +0.79 eV. The numerical error is about ±0.32 eV, mostly from the basis. The basis's share of that error isn't measured for this crystal, but is taken as 40% of the correction, and at least 0.25 eV.", "The compact d levels of Cu converge very slowly with the basis in GW, so where they form a band edge, the gap rests on the DFT code's correction for that basis, and may be off by a few tenths of an eV.", "As is usual, this G₀W₀ takes only the self-energy's diagonal, and linearises the quasiparticle equation. The weights Z are from the runs without the basis correction.", "The DFT code gives the quasiparticle levels and their correction for the basis, and our own scripts extrapolate them in k-points and interpolate them onto a denser mesh of k-points."]}, "run_times": {"this_property": ["G₀W₀@r²SCAN quasiparticle energies with their ground state, 2 runs (10 atoms, 391 bands, 100 eV screening cutoff): 13 s (16 k-points) and 22 s (32 k-points) on 4 vCPUs (AMD EPYC).", "r²SCAN single point with band energies (10 atoms, 75 k-points, bands at 4 k-points): 10 s on 4 vCPUs (AMD EPYC).", "G₀W₀@r²SCAN quasiparticle energies without the basis correction, with their ground state (10 atoms, 32 k-points, 391 bands, 100 eV screening cutoff): 27 s on 4 vCPUs (Intel Xeon).", "G₀W₀@r²SCAN quasiparticle energies with the basis correction, with their ground state (10 atoms, 32 k-points, 280 bands, 101 eV screening cutoff): 20 s on 4 vCPUs (Intel Xeon).", "r²SCAN+SOC single point with band energies (10 atoms, 75 k-points, with a search for the band edges over many further k-points): 8 s on 16 vCPUs (AMD EPYC).", "Together these used 8.3 vCPU-minutes."]}}